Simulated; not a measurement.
{"formula": "Ca2Cu[B(OH)4]2(OH)4", "space_group": "P-1", "property": "phonon spectrum", "method": {"name": "harmonic phonons by finite displacements in r²SCAN", "program": "Our DFT code for the forces and phonopy 4.13 for the interpolation, with our own scripts for the force constants and sums", "known_error": "In our tests of r²SCAN, 11 of 136 crystals with a measured structure had an imaginary mode, and in 7 crystals whose lowest mode was at 20i to 73i cm⁻¹, VASP's lay within 9 cm⁻¹ of it."}, "notes": ["The force constants are from frozen waves at 8 distinct wavevectors, on a superlattice that is at least 11 Å across.", "The LO–TO splitting is from Born charges and ε∞ found by perturbation theory in our DFT code with PBEsol+U, on the crystal as relaxed in PBEsol+U, with a U of 7 eV on Cu, so the longitudinal modes and the highest frequency are less sure than the rest.", "The optical frequencies at Γ are without the shift of the longitudinal modes.", "The zone's boundary is listed only where a wave doubles the cell.", "The dispersion's lines are in the reciprocal axes of the conventional cell, and run from Γ up to the wave that doubles the primitive cell. A point with * is interpolated, which is least sure for the lowest branches, and can make a real mode imaginary. At ζ = 0 the longitudinal modes have their shift for that direction.", "A negative frequency is an imaginary one.", "Wavevectors q are in the reciprocal axes of the conventional cell.", "The remaining notes are on the crystal's structure and ground state.", "A real form can lie above another if it is made at high pressure or temperature. DFT can also misrank two forms, as r²SCAN puts rutile above anatase, and hcp Co above bcc.", "r²SCAN can choose the wrong magnetic order, or give one to a crystal that really has none."], "caution": "Some of these results are doubtful; see the notes after them.", "values": {"has_imaginary_modes": true, "most_imaginary_frequency_cm-1": -306, "most_imaginary_at": "q = (0, 1/2, 0)", "highest_frequency_cm-1": 3806, "optical_frequencies_at_gamma_cm-1": [-298, 99, 120, 130, 133, 144, 147, 161, 162, 166, 185, 207, 210, 212, 215, 225, 237, 240, 249, 260, 263, 280, 289, 301, 333, 336, 343, 371, 384, 406, 420, 440, 444, 473, 486, 513, 520, 545, 549, 551, 558, 566, 577, 603, 670, 742, 750, 763, 763, 781, 786, 793, 818, 834, 864, 878, 911, 924, 932, 943, 955, 956, 988, 995, 1060, 1118, 1214, 1261, 1268, 1271, 1301, 1317, 3306, 3319, 3379, 3395, 3493, 3512, 3730, 3730, 3759, 3766, 3782, 3798], "highest_longitudinal_frequency_at_gamma_cm-1": 3806, "frequencies_at_zone_boundary_cm-1": {"q = (0, 1/2, 0)": [-306, 62, 68, 87, 101, 114, 119, 124, 133, 142, 153, 166, 166, 172, 199, 205, 211, 221, 228, 228, 246, 255, 258, 259, 285, 305, 309, 316, 347, 364, 365, 393, 395, 429, 440, 442, 480, 492, 510, 517, 543, 546, 551, 556, 576, 579, 606, 664, 739, 753, 765, 774, 778, 784, 793, 810, 848, 884, 889, 912, 916, 930, 948, 949, 977, 986, 998, 1091, 1110, 1239, 1247, 1269, 1277, 1303, 1312, 3304, 3314, 3387, 3431, 3492, 3513, 3729, 3731, 3759, 3766, 3782, 3804], "q = (1/2, 1/2, 0)": [-303, 78, 89, 105, 110, 126, 129, 132, 138, 139, 151, 158, 164, 170, 179, 199, 209, 223, 224, 231, 236, 257, 259, 264, 280, 307, 316, 332, 334, 361, 368, 396, 398, 427, 444, 460, 477, 491, 506, 516, 538, 550, 553, 556, 567, 599, 601, 648, 748, 750, 760, 765, 767, 795, 806, 823, 824, 856, 900, 906, 928, 941, 958, 966, 974, 992, 1000, 1054, 1124, 1240, 1249, 1276, 1284, 1297, 1311, 3307, 3308, 3384, 3417, 3494, 3517, 3731, 3732, 3758, 3769, 3782, 3800], "q = (1/2, 0, 0)": [-297, 74, 76, 78, 106, 120, 126, 138, 148, 156, 160, 165, 176, 181, 189, 204, 215, 216, 222, 224, 240, 244, 253, 279, 281, 288, 323, 330, 335, 352, 371, 378, 416, 432, 432, 464, 474, 486, 514, 526, 542, 546, 548, 556, 564, 590, 634, 653, 740, 748, 749, 755, 780, 804, 819, 830, 834, 862, 864, 923, 924, 946, 947, 957, 974, 987, 995, 1066, 1118, 1218, 1263, 1276, 1278, 1298, 1330, 3309, 3314, 3378, 3394, 3494, 3528, 3730, 3735, 3758, 3770, 3782, 3798], "q = (1/2, 1/2, 1/2)": [-197, 86, 91, 95, 100, 114, 123, 134, 142, 150, 154, 160, 164, 166, 174, 199, 204, 207, 213, 224, 238, 243, 253, 282, 300, 308, 312, 322, 335, 359, 362, 388, 393, 424, 440, 458, 467, 480, 491, 516, 520, 547, 551, 552, 556, 594, 601, 735, 738, 751, 755, 758, 763, 788, 801, 821, 828, 873, 887, 910, 918, 941, 956, 963, 983, 997, 1002, 1057, 1121, 1242, 1249, 1276, 1282, 1299, 1303, 3304, 3310, 3384, 3418, 3494, 3517, 3731, 3732, 3758, 3769, 3782, 3800], "q = (0, 1/2, 1/2)": [-195, 66, 80, 94, 97, 111, 118, 124, 136, 139, 160, 166, 171, 182, 194, 195, 207, 213, 225, 234, 238, 248, 251, 275, 283, 298, 313, 318, 348, 364, 366, 387, 393, 404, 432, 439, 478, 478, 494, 518, 524, 546, 549, 552, 569, 597, 603, 727, 740, 755, 760, 769, 770, 794, 796, 808, 833, 878, 893, 905, 918, 918, 954, 957, 976, 996, 997, 1081, 1123, 1246, 1246, 1269, 1274, 1305, 1312, 3310, 3312, 3385, 3430, 3492, 3512, 3729, 3731, 3759, 3767, 3783, 3802], "q = (1/2, 0, 1/2)": [-176, 57, 77, 103, 103, 113, 124, 132, 149, 150, 156, 169, 174, 178, 185, 203, 205, 212, 221, 233, 239, 255, 257, 267, 270, 297, 320, 333, 342, 362, 362, 374, 397, 417, 430, 469, 470, 484, 491, 520, 528, 548, 549, 551, 556, 587, 608, 729, 741, 743, 759, 764, 771, 786, 817, 825, 836, 862, 880, 910, 913, 949, 951, 951, 981, 989, 1002, 1064, 1112, 1226, 1265, 1272, 1276, 1305, 1320, 3305, 3316, 3378, 3395, 3494, 3530, 3730, 3736, 3758, 3770, 3783, 3798], "q = (0, 0, 1/2)": [-68, 60, 63, 76, 78, 91, 126, 127, 149, 159, 164, 167, 169, 189, 194, 201, 215, 222, 230, 238, 249, 252, 254, 257, 289, 293, 295, 333, 334, 354, 375, 380, 402, 409, 433, 441, 474, 482, 492, 516, 531, 547, 551, 551, 559, 594, 651, 729, 749, 752, 758, 759, 770, 783, 795, 820, 841, 857, 866, 911, 928, 940, 949, 954, 965, 989, 1002, 1058, 1163, 1226, 1264, 1266, 1275, 1293, 1323, 3319, 3335, 3380, 3396, 3493, 3512, 3730, 3730, 3759, 3766, 3783, 3799]}, "dispersion_cm-1": {"(ζ, 0, 0)": {"ζ = 0": [-294, 0, 0, 0, 99, 120, 130, 133, 144, 148, 161, 166, 169, 185, 207, 210, 213, 217, 225, 239, 249, 256, 263, 265, 280, 289, 302, 333, 342, 344, 371, 384, 408, 420, 442, 455, 473, 490, 515, 520, 545, 549, 551, 558, 567, 577, 627, 670, 742, 753, 763, 763, 781, 793, 802, 818, 834, 864, 879, 911, 928, 932, 946, 955, 962, 995, 996, 1060, 1136, 1217, 1261, 1268, 1276, 1317, 1319, 3312, 3319, 3379, 3395, 3493, 3534, 3730, 3735, 3759, 3771, 3782, 3799], "ζ = 1/4*": [-297, 42, 48, 69, 106, 117, 128, 134, 146, 158, 158, 160, 169, 188, 193, 207, 211, 218, 230, 235, 237, 251, 258, 272, 282, 286, 314, 335, 337, 346, 373, 379, 413, 425, 439, 460, 474, 488, 515, 523, 544, 545, 551, 556, 567, 584, 627, 665, 743, 748, 757, 760, 776, 800, 811, 820, 841, 859, 874, 914, 927, 941, 947, 954, 969, 990, 997, 1062, 1128, 1217, 1264, 1268, 1278, 1306, 1327, 3311, 3317, 3379, 3395, 3494, 3531, 3730, 3735, 3759, 3771, 3782, 3799], "ζ = 3/8*": [-297, 64, 68, 75, 112, 117, 128, 135, 153, 154, 158, 161, 171, 186, 189, 205, 212, 220, 225, 227, 238, 247, 253, 279, 280, 286, 321, 332, 336, 350, 371, 378, 415, 429, 435, 463, 474, 487, 514, 525, 543, 545, 549, 556, 565, 589, 631, 658, 742, 746, 753, 756, 778, 803, 818, 822, 841, 858, 869, 919, 926, 945, 947, 956, 972, 988, 996, 1065, 1121, 1218, 1264, 1273, 1279, 1300, 1329, 3310, 3315, 3378, 3394, 3494, 3529, 3730, 3735, 3758, 3770, 3782, 3798], "ζ = 1/2": [-297, 74, 76, 78, 106, 120, 126, 138, 148, 156, 160, 165, 176, 181, 189, 204, 215, 216, 222, 224, 240, 244, 253, 279, 281, 288, 323, 330, 335, 352, 371, 378, 416, 432, 432, 464, 474, 486, 514, 526, 542, 546, 548, 556, 564, 590, 634, 653, 740, 748, 749, 755, 780, 804, 819, 830, 834, 862, 864, 923, 924, 946, 947, 957, 974, 987, 995, 1066, 1118, 1218, 1263, 1276, 1278, 1298, 1330, 3309, 3314, 3378, 3394, 3494, 3528, 3730, 3735, 3758, 3770, 3782, 3798]}, "(0, ζ, 0)": {"ζ = 0": [-297, 0, 0, 0, 99, 120, 130, 133, 144, 147, 162, 166, 168, 185, 207, 210, 212, 220, 225, 240, 247, 249, 262, 263, 280, 289, 315, 333, 338, 345, 371, 384, 406, 420, 442, 444, 473, 496, 517, 520, 545, 549, 551, 559, 567, 577, 607, 670, 742, 753, 763, 770, 785, 793, 803, 818, 834, 864, 883, 911, 932, 936, 947, 955, 957, 995, 1009, 1060, 1122, 1223, 1261, 1268, 1271, 1301, 1317, 3307, 3319, 3379, 3440, 3493, 3515, 3730, 3730, 3759, 3767, 3782, 3805], "ζ = 1/4*": [-301, 38, 42, 79, 90, 112, 124, 131, 143, 150, 153, 157, 165, 188, 204, 208, 212, 220, 222, 238, 245, 252, 254, 268, 282, 292, 312, 329, 340, 354, 371, 387, 402, 425, 442, 443, 477, 495, 514, 518, 541, 547, 554, 560, 568, 579, 606, 667, 744, 754, 764, 773, 776, 789, 793, 816, 843, 876, 884, 909, 925, 933, 947, 954, 970, 989, 1003, 1075, 1117, 1229, 1258, 1265, 1276, 1301, 1316, 3306, 3316, 3383, 3436, 3493, 3514, 3729, 3731, 3759, 3766, 3782, 3804], "ζ = 1/2": [-306, 62, 68, 87, 101, 114, 119, 124, 133, 142, 153, 166, 166, 172, 199, 205, 211, 221, 228, 228, 246, 255, 258, 259, 285, 305, 309, 316, 347, 364, 365, 393, 395, 429, 440, 442, 480, 492, 510, 517, 543, 546, 551, 556, 576, 579, 606, 664, 739, 753, 765, 774, 778, 784, 793, 810, 848, 884, 889, 912, 916, 930, 948, 949, 977, 986, 998, 1091, 1110, 1239, 1247, 1269, 1277, 1303, 1312, 3304, 3314, 3387, 3431, 3492, 3513, 3729, 3731, 3759, 3766, 3782, 3804]}, "(0, 0, ζ)": {"ζ = 0": [-225, 0, 0, 0, 102, 120, 130, 133, 144, 150, 162, 166, 173, 185, 207, 210, 215, 221, 225, 238, 249, 252, 263, 269, 280, 289, 305, 333, 337, 371, 380, 384, 407, 420, 442, 443, 473, 486, 513, 520, 545, 549, 551, 558, 567, 577, 647, 670, 742, 750, 763, 763, 784, 787, 793, 818, 834, 864, 878, 911, 925, 932, 943, 955, 973, 992, 995, 1060, 1156, 1224, 1261, 1268, 1275, 1302, 1317, 3319, 3347, 3379, 3396, 3493, 3512, 3730, 3730, 3759, 3767, 3782, 3799], "ζ = 1/4*": [-181, 31, 36, 57, 89, 109, 126, 138, 145, 153, 160, 166, 179, 188, 202, 207, 214, 219, 228, 238, 246, 255, 258, 266, 281, 291, 303, 332, 337, 370, 375, 382, 407, 414, 437, 442, 474, 485, 502, 517, 534, 547, 551, 552, 559, 589, 649, 701, 745, 751, 761, 762, 779, 784, 795, 819, 837, 861, 872, 912, 927, 935, 945, 954, 970, 990, 999, 1059, 1160, 1225, 1262, 1267, 1275, 1297, 1320, 3319, 3341, 3380, 3395, 3493, 3512, 3730, 3730, 3759, 3767, 3782, 3799], "ζ = 1/2": [-68, 60, 63, 76, 78, 91, 126, 127, 149, 159, 164, 167, 169, 189, 194, 201, 215, 222, 230, 238, 249, 252, 254, 257, 289, 293, 295, 333, 334, 354, 375, 380, 402, 409, 433, 441, 474, 482, 492, 516, 531, 547, 551, 551, 559, 594, 651, 729, 749, 752, 758, 759, 770, 783, 795, 820, 841, 857, 866, 911, 928, 940, 949, 954, 965, 989, 1002, 1058, 1163, 1226, 1264, 1266, 1275, 1293, 1323, 3319, 3335, 3380, 3396, 3493, 3512, 3730, 3730, 3759, 3766, 3783, 3799]}}, "density_of_states": {"bin_width_cm-1": 200, "percent_of_modes": [17, 19, 16, 10, 14, 3, 7, 0, 0, 0, 0, 0, 0, 0, 0, 0, 4, 3, 6, 1], "percent_imaginary": 1.1}, "mean_frequency_cm-1": null, "zero_point_energy_meV_per_atom": null, "vibrational_entropy_J_per_K_mol_atoms": null, "isochoric_heat_capacity_J_per_K_mol_atoms": null}, "structure": {"cell": {"a": 5.666, "b": 5.692, "c": 8.032, "alpha": 83.28, "beta": 70.84, "gamma": 89.14}, "sites": [["Ca", "2i", 0.2235, 0.4957, 0.7619], ["Cu", "1a", 0, 0, 0], ["H", "2i", 0.0489, 0.0452, 0.6285], ["H", "2i", 0.2029, 0.2277, 0.1759], ["H", "2i", 0.1928, 0.636, 0.3794], ["H", "2i", 0.3021, 0.7091, 0.0417], ["H", "2i", 0.4391, 0.06, 0.8983], ["H", "2i", 0.4819, -0.0044, 0.3835], ["B", "2i", 0.2499, 0.2824, 0.4095], ["O", "2i", 0.1038, 0.2119, 0.5969], ["O", "2i", 0.0948, 0.2432, 0.2981], ["O", "2i", 0.1453, 0.6932, 0.0205], ["O", "2i", 0.3153, 0.1735, 0.9475], ["O", "2i", 0.3246, 0.5328, 0.3954], ["O", "2i", 0.4896, 0.1638, 0.3494]], "relaxed_in": "r²SCAN", "starting_structure": "a measured one from the Crystallography Open Database"}, "ground_state": {"method": "r²SCAN", "program": "our DFT code", "energy_above_hull_meV_per_atom": 7, "magnetic_order": "antiferromagnetic"}, "notes_on_the_results": {"notes": ["There are imaginary modes at 8 of the 8 wavevectors that were calculated. The lowest calculated mode is 306i cm⁻¹ at q = (0, 1/2, 0). It has 87% of its kinetic energy on H and 12% on O, and moves the atoms mostly along c. H moves furthest. So the crystal would distort at 0 K, unless zero-point motion prevents it. Heat can make such a structure stable, which harmonic phonons can't show.", "The sums over the modes don't count as values, since they need every mode to be real. With every imaginary mode, which is 1.1% of all, taken as a real one of the same size, the sums over the zone give a mean frequency of 971 cm⁻¹, a zero-point energy of 180.6 meV per atom, and at 298 K an entropy of 12.2 and a heat capacity of 12.8 J/(K·mol of atoms). The lowest gap in the spectrum runs from 1017 to 1051 cm⁻¹.", "The forces are those of its calculated antiferromagnetic order at 0 K.", "The remaining notes are on the crystal's structure and ground state.", "The crystal lies 7 meV per atom above another structure of this formula, a measured one (COD 1565024) in space group P-1 too but with its atoms arranged differently.", "Without a U, the gap in r²SCAN of a compound with moments on an open d shell can be several times too narrow."]}, "run_times": {"this_property": ["Our DFT code, r²SCAN single point, 406 runs (spin-polarised): from 18 s (58 atoms, 48 k-points) to 72 s (116 atoms, 24 k-points) on 16 vCPUs, summing to 4.7 h.", "Our DFT code, PBEsol+U single point, 3 runs (58 atoms, spin-polarised): from 13 s (3×3×3 k-mesh) to 37 s (96 k-points) on 16 vCPUs (AMD EPYC), summing to 64 s.", "Our DFT code, PBEsol+U search for the lowest filling of the orbitals (58 atoms, 8 k-points, spin-polarised, light settings): 43 s on 4 vCPUs (AMD EPYC).", "Our DFT code, PBEsol+U relaxation (58 atoms, 3×3×3 k-mesh, spin-polarised, 9 steps): 35 s on 16 vCPUs (AMD EPYC).", "Our DFT code, PBEsol+U single point with band energies, 2 runs (58 atoms, 96 k-points, spin-polarised): 74 s (bands at 101 k-points) and 82 s (bands at 107 k-points) on 16 vCPUs (AMD EPYC).", "Our DFT code, PBEsol+U DFPT permittivity and Born charges with their ground state (58 atoms, 36 k-points, further k-points of its own for the field's response, spin-polarised): 84 s on 16 vCPUs (AMD EPYC).", "phonopy, phonon spectrum and thermal properties from given force constants (29 atoms): 18 s on 4 vCPUs (AMD EPYC).", "phonopy, phonon density of states from given force constants (29 atoms): 7 s on 4 vCPUs (AMD EPYC).", "phonopy, phonon dispersion from given force constants (29 atoms): 2 s on 4 vCPUs (AMD EPYC).", "Together these used 77 vCPU-hours."]}}